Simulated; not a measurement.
{"series": "The residual resistivity of aluminides with F on sites of the other element, about 6 for each 100 of all the crystal's sites", "what_changes": "the host", "about": "These values are gathered from the members' own records, and the series may have further members that aren't given here. A pair of members is compared in the methods that have both. The methods disagree on it if two put it in opposite orders, each by more than any stated margin, and it's otherwise too close to tell if one is within that margin. Signs are counted likewise. A percentage is null where the mean size is within the margin. Agreement between methods doesn't show that they're right.", "quantities": [{"quantity": "the residual resistivity, in µΩ·cm", "methods_and_checks": ["The Kubo–Greenwood formula on plane-wave DFT in VASP, with our own extrapolation from an added scattering rate η to none, in three random supercells of about 200 sites, with their atoms at rest after relaxations by a learned potential and then PBEsol. The cells' scatter leaves a value unsure by several per cent or more, in all the methods alike, so close members' order is unsure. We didn't calculate whether a crystal would hold so much disorder. We compared about 680 of our results with about 3 defects for each 100 sites, in PBEsol, with the dilute limit by another method and program, which they needn't match exactly. In hosts with ample carriers, about 530 defects with no spin gave a median of 0.99 times that limit, with four fifths between 0.78 and 1.22 times, and all between 0.3 and 2.5. Another 70 weak scatterers, whose limit is under 5 µΩ·cm, gave 0.8 to 2.3 times, and 34 that were run with spin 0.2 to 1.9. In semimetals and other hosts with few carriers, 46 gave 0.1 to 3.3 times. That leaves out the cases that we call unresolved and ten whose guests lay in another place, and no larger amount was compared. The functionals share these errors, so their spread is no bound on them. This method narrowly passed its lab check on crystals. r²SCAN (or PBEsol, for three with moments) was off by a factor of 1.32 on average, where our limit for passing is 1.35, against the measured residual resistivities of 21 crystals with 2 to 26% of vacancies or solutes. It gave 0.6 to 1.3 times the measured value, but 3.5 times for one nitride whose perfect crystal is unstable. It put in the right order all ten pairs that differ only in amount, and whose measured values differ by over 20%. None had interstitials or exchanged atoms, and none was of NiAl, TiN, Ru, Mo, Rh or Ir."], "members": [{"member": "CuAl (space group C2/m), with 6.0 for each 100 of all its sites, which is 12% of its Cu sites", "note": "In the relaxation up to 13 of a cell's atoms on sites moved by over 0.6 Å, so many of its defects may have changed their form, and the name says only how they began.", "r²SCAN": 68.8, "PBEsol": 65.7, "LDA": 65.3}, {"member": "IrAl (CsCl type), with 6.1 for each 100 of all its sites, which is 12% of its Ir sites", "note": "Spin–orbit coupling, which these values lack, raised the resistivity of a lone defect of their sort by 22% in our other runs. In the relaxation up to 13 of a cell's atoms on sites moved by over 0.6 Å, so many of its defects may have changed their form, and the name says only how they began. A relaxation stopped early, with forces of up to 0.12 eV/Å and pressures of up to 0.1 GPa.", "r²SCAN": 141.0, "PBEsol": 140.0, "LDA": 141.0}, {"member": "Ni2Al3 (D513), with 6.0 for each 100 of all its sites, which is 15% of its Ni sites", "note": "In the relaxation up to 12 of a cell's atoms on sites moved by over 0.6 Å, so many of its defects may have changed their form, and the name says only how they began.", "r²SCAN": 129.0, "PBEsol": 114.0, "LDA": 113.0}, {"member": "NiAl (CsCl type), with 6.1 for each 100 of all its sites, which is 12% of its Ni sites", "note": "In the relaxation up to 13 of a cell's atoms on sites moved by over 0.6 Å, so many of its defects may have changed their form, and the name says only how they began.", "r²SCAN": 62.9, "PBEsol": 59.4, "LDA": 58.4}, {"member": "RhAl (CsCl type), with 6.1 for each 100 of all its sites, which is 12% of its Rh sites", "note": "In the relaxation up to 13 of a cell's atoms on sites moved by over 0.6 Å, so many of its defects may have changed their form, and the name says only how they began.", "r²SCAN": 127.0, "PBEsol": 120.0, "LDA": 118.0}, {"member": "Ru2Al3 (Os2Al3 type), with 6.0 for each 100 of all its sites, which is 15% of its Ru sites", "note": "In the relaxation up to 13 of a cell's atoms on sites moved by over 0.6 Å, so many of its defects may have changed their form, and the name says only how they began. A relaxation stopped early, with forces of up to 0.26 eV/Å and pressures of up to 0.3 GPa.", "r²SCAN": 185.0, "PBEsol": 173.0, "LDA": 172.0}, {"member": "RuAl (CsCl type), with 6.1 for each 100 of all its sites, which is 12% of its Ru sites", "note": "In the relaxation up to 13 of a cell's atoms on sites moved by over 0.6 Å, so many of its defects may have changed their form, and the name says only how they began. A relaxation stopped early, with forces of up to 0.93 eV/Å and pressures of up to 0.1 GPa.", "r²SCAN": 81.7, "PBEsol": 76.1, "LDA": 75.8}], "agreement": {"margin": 2.0, "all methods": {"on_each_member's_sign": {"agree": 7, "disagree": 0}, "on_each_pair's_order": {"agree": 20, "disagree": 0, "too_close_to_tell": 1}}, "PBEsol against r²SCAN": {"on_each_member's_sign": {"agree": 7, "disagree": 0}, "on_each_pair's_order": {"agree": 20, "disagree": 0, "too_close_to_tell": 1}, "mean_difference": -6.74, "mean_absolute_difference_as_percent_of_the_mean_size": 5.9, "mean_absolute_difference_in_changes_between_members_as_percent_of_their_mean_size": 11.3}, "LDA against r²SCAN": {"on_each_member's_sign": {"agree": 7, "disagree": 0}, "on_each_pair's_order": {"agree": 20, "disagree": 0, "too_close_to_tell": 1}, "mean_difference": -7.41, "mean_absolute_difference_as_percent_of_the_mean_size": 6.5, "mean_absolute_difference_in_changes_between_members_as_percent_of_their_mean_size": 12.8}}}]}